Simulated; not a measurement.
{"formula": "Au2AgGe", "space_group": "Fm-3m", "property": "plasma frequency and Fermi velocity", "method": {"name": "r²SCAN", "program": "The DFT code and BoltzTraP2 26.3.1", "known_error": "In our tests on 28 metals, its plasma frequencies missed the measured ones by 13% in the median and were mostly too high, most of all in the magnets Fe and FeSn, at 1.7 and 2.6 times the measured."}, "notes": ["BoltzTraP2 interpolated the bands from 256 irreducible k-points. The sums over the Fermi surface are at 300 K, without spin–orbit coupling. The plasma frequency is Drude's, unscreened. All electrons are taken to have one mean free path λ, which isn't calculated. Correlations that make electrons heavier are left out."], "structure": {"cell": {"a": 6.574}, "sites": [["Au", "8c", 0.25, 0.25, 0.25], ["Ag", "4a", 0, 0, 0], ["Ge", "4b", 0.5, 0.5, 0.5]], "relaxed_in": "r²SCAN", "starting_structure": "a calculated one from the Alexandria database"}, "values": {"plasma_frequency_eV": 6.04, "rms_fermi_velocity_1e5_m_per_s": 12.1, "resistivity_times_mean_free_path_1e-16_ohm_m2": 16.4}, "ground_state": {"method": "r²SCAN", "program": "dft", "energy_above_hull_meV_per_atom": 132, "magnetic_order": "none"}, "notes_on_the_results": {"notes": ["On their own k-mesh, these sums have 0.17 states per eV and atom at the Fermi level."]}, "run_times": {"this_property": ["r²SCAN single point with band energies, 5 runs (4 atoms, 9×9×9 k-mesh): from 5 s (bands at 45 k-points) to 11 s (bands at 320 k-points) on 4 vCPUs (AMD EPYC), summing to 38 s.", "BoltzTraP2, band interpolation and Boltzmann transport, 3 runs (4 atoms, 2 bands): from 7 s (45 irreducible k-points) to 8 s (256 irreducible k-points) on 4 vCPUs (AMD EPYC), summing to 22 s.", "Together these used 4.0 vCPU-minutes."]}}